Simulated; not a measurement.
{"formula": "Nb2VRu", "space_group": "P4/mmm", "property": "electric field gradients and quadrupole couplings", "method": {"name": "r²SCAN", "program": "dft", "known_error": "In our tests on 74 crystals, 83 quadrupole couplings of various elements lay typically 10% from the measured ones, and within 25% four times in five, though small ones can be far off."}, "notes": ["The gradients are for atoms at rest. Vzz is the tensor's principal value of largest size. A coupling is the size of eQVzz/h, for the isotope's tabulated quadrupole moment Q (Stone, IAEA, INDC(NDS)-0833, 2021)."], "caution": "Some of these results are doubtful; see the notes after them.", "values": {"sites": {"Nb": {"Vzz_1e21_V_per_m2": -0.6, "asymmetry": 0.0, "Vzz_axis": "along c", "isotope": "93Nb", "quadrupole_coupling_size_MHz": 4.61, "highest_NQR_line_MHz": 0.768}, "V": {"Vzz_1e21_V_per_m2": 3.52, "asymmetry": 0.0, "isotope": "51V", "quadrupole_coupling_size_MHz": 4.43, "highest_NQR_line_MHz": 0.949}, "Ru": {"Vzz_1e21_V_per_m2": -3.91, "asymmetry": 0.0, "isotope": "101Ru", "quadrupole_coupling_size_MHz": 43.5, "highest_NQR_line_MHz": 13.0}}}, "structure": {"cell": {"a": 3.14, "c": 6.35}, "sites": [["Nb", "2g", 0, 0, 0.2461], ["V", "1c", 0.5, 0.5, 0], ["Ru", "1d", 0.5, 0.5, 0.5]], "relaxed_in": "r²SCAN", "starting_structure": "a calculated one from the Alexandria database"}, "ground_state": {"method": "r²SCAN", "program": "dft", "energy_above_hull_meV_per_atom": 25, "magnetic_order": "none"}, "notes_on_the_results": {"notes": ["By Löwdin's projections, Nb's d orbitals hold 4.29 electrons, and dxy + dx²−y² − (dxz + dyz)/2 − dz² is 0.00, with z along the axis of Vzz. These counts move charge from anions to cations, so they compare only between sites with like neighbours, and to about 0.03 electron. A positive imbalance makes Vzz more positive, but uneven p orbitals, which aren't counted, often outweigh it.", "At V and Ru, a coarser mesh of k-points may change the gradient by up to a quarter, or by 0.04 × 10²¹ V/m² where it is small."]}, "run_times": {"this_property": ["r²SCAN single point with electric field gradients (4 atoms, 15,552 k-points): 17 s on 16 vCPUs (AMD EPYC).", "r²SCAN single point with electric field gradients (4 atoms, 6,084 k-points): 25 s on 4 vCPUs (AMD EPYC).", "r²SCAN single point (4 atoms, 3,388 k-points): 19 s on 4 vCPUs (AMD EPYC).", "Together these used 7.5 vCPU-minutes."]}}